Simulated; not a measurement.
{"fragment": "Si(CH3)2(N(C(CH3)(NCH(CH3)2))(CH(CH3)2))", "formula": "SiC10H23N2", "face": "Cu(111)", "about": "Part of a network of reactions for the thermal atomic layer deposition of Cu on itself. The slab was cut from the crystal at rev-vdW-DF2's lattice (a = 3.608 Å), and is 6.2 Å thick, with its lowest 50% of atoms held. In rev-vdW-DF2's tests of this slab with Cl, CO and an adatom, a finer k-mesh than the energies' moved an energy of adsorption by up to 0.02 eV (1.4%), a wider cell (where the site was the same) by 0.03 eV (2.2%), and more held layers by 0.04 eV (3.0%), where the percentages are of those energies' mean size.", "method": "Plane-wave PAW DFT. rev-vdW-DF2 made the structures and vibrations, from starts that learned potentials proposed, and r²SCAN+rVV10, optB88-vdW and RPBE are single points on those structures. optB88-vdW is close kin to rev-vdW-DF2, so their agreement shows little, and RPBE has no dispersion, so it binds large fragments too weakly. A star marks what is adsorbed. Each fragment is alone in its cell on a clean face, where a film that grows is crowded and rough. Energies are electronic, with no zero-point energy unless they say so. The slab is Cu100, with its lowest 50 atoms held, in a cell of 1.41 nm² by 25 Å, with a dipole correction. Its k-mesh is 2×2 shifted for structures and 3×3 shifted for energies, which are extrapolated from a Gaussian smearing of 0.2 eV. Each energy had a search for lower electronic states. rev-vdW-DF2's also tested for a magnet, and the other methods have spin only where it found one. Free molecules and solids were relaxed in rev-vdW-DF2 too, in cells and meshes of their own, and each method has one cutoff for them and the slab. Atoms count as bonded within 1.22 times the sum of their covalent radii plus 0.1 Å, and hollows of different stacking aren't told apart. Wavenumbers are with the slab held still, so by the reduced mass the stretch of a bond to one of its atoms is too low, by up to about half where that atom is much the lighter.", "search": "The learned potential PET-MAD relaxed 112 starts, which were made by docking it at random sites. It then tried 96 changes to the lowest. Another learned potential relaxed 144 more starts. DFT relaxed 4 of the proposed structures.", "known_errors": ["Against 9 binding energies of H, O and small molecules on Ru, Rh and Ir, derived from measurements, the mean absolute error was 0.33 eV (29% of the mean size) in rev-vdW-DF2, 0.49 (43%) in r²SCAN+rVV10, 0.33 (29%) in optB88-vdW and 0.29 (25%) in RPBE. In rev-vdW-DF2, all of them were too strong. RPBE's error is mostly that of NH₃ and two alkanes, which it binds too weakly or not at all. In rev-vdW-DF2, 7 differences between them of over 0.2 eV (0.61 on average) were 25% off, and 100% had the right sign. So rev-vdW-DF2 missed our pass mark (0.2 eV and 25%, with differences under 50% off and 85% right in sign). Trends between faces are barely tested. No measured case had a halogen, a precursor or a large ligand, or was on Mo or a compound.", "A random 75 early fragments were searched again, about three times as hard and from another seed. In rev-vdW-DF2 that found a state over 0.1 eV lower (3% of a mean formation energy) in 6 of them, by at most 0.8 eV. The larger ones among them had had about 50 to 65 starts on PET-MAD, where later ones have 112."], "first_starts_that_became_something_else_on_PET-MAD": {"[CH3][CH]([CH3])[N]1[C]2([CH3])[N]([CH]([CH3])[CH3])[Si]12([CH3])[CH3]*": 4}, "formation_energy_eV": {"reaction": "10 CH4(g) + 2 NH3(g) + SiH4(g) → Si(CH3)2(N(C(CH3)(NCH(CH3)2))(CH(CH3)2))* + 13.5 H2(g)", "rev-vdW-DF2": 5.83, "r²SCAN+rVV10": 6.35, "optB88-vdW": 5.55, "RPBE": 10.24, "range": "4.69 eV, 67% of their mean size (0.80 eV without RPBE)", "signs": "agree"}, "in_rev-vdW-DF2": {"bonded": "N to 1 Cu; Si to 3 Cu", "bonds_to_the_slab_Å": {"N6–Cu(s)": [2.12], "Si28–Cu(s)": [2.48, 2.61, 2.77]}, "own_bonds_Å": {"C1–C5": 1.51, "C5–N6": 1.31, "N6–C7": 1.49, "C7–C9": 1.53, "C7–C13": 1.53, "C5–N17": 1.37, "N17–C18": 1.5, "C18–C20": 1.53, "C18–C24": 1.53, "N17–Si28": 1.82, "Si28–C29": 1.9, "Si28–C33": 1.9}, "bader_charge_e": 0.01, "bader_charges_e": {"C1": 0.01, "C5": 1.01, "N6": -1.1, "C7": 0.32, "C9": 0.01, "C13": 0.03, "N17": -1.38, "C18": 0.32, "C20": 0.01, "C24": 0.02, "Si28": 2.06, "C29": -0.69, "C33": -0.68}, "work_function_eV": {"clean": 5.04, "with_it": 3.84}, "d_band_centre_of_the_bonded_atoms_when_clean_eV": -2.45, "largest_move_of_a_slab_atom_Å": 0.36, "wavenumbers_cm-1": "35 42 47 64 74 101 108 123 132 141 157 168 182 193 198 205 229 230 236 250 259 268 275 287 299 329 360 385 408 434 447 506 568 574 626 651 709 717 742 762 775 821 838 867 895 900 920 925 930 984 1008 1024 1101 1102 1114 1121 1147 1161 1216 1227 1261 1275 1289 1301 1340 1347 1351 1364 1368 1382 1387 1395 1398 1403 1417 1419 1425 1431 1435 1442 1445 1453 1455 1460 1512 2686 2867 2905 2906 2909 2923 2940 2951 2971 2980 2983 2986 2990 3003 3005 3015 3016 3019 3020 3035 3045 3058 3094", "poses_and_their_eV_above_it_on_the_structures_mesh": [["N to 1 Cu; Si to 3 Cu", 0.0], ["N to 1 Cu; Si to 3 Cu", 0.02]], "structure_Å": "C1 0.00 0.00 4.62; H2 1.07 -0.18 4.45; H3 -0.10 0.96 5.14; H4 -0.39 -0.78 5.27; C5 -0.76 0.05 3.31; N6 -0.63 1.04 2.45; C7 0.04 2.31 2.83; H8 0.07 2.88 1.87; C9 1.50 2.22 3.27; H10 1.63 2.05 4.35; H11 2.04 1.43 2.72; H12 2.00 3.18 3.03; C13 -0.82 3.19 3.75; H14 -1.00 2.73 4.73; H15 -0.32 4.15 3.90; H16 -1.80 3.39 3.28; N17 -1.65 -0.96 3.06; C18 -1.35 -2.38 3.42; H19 -1.88 -2.95 2.63; C20 0.13 -2.75 3.28; H21 0.72 -2.46 4.15; H22 0.57 -2.29 2.38; H23 0.22 -3.84 3.16; C24 -1.90 -2.85 4.77; H25 -2.93 -2.53 4.93; H26 -1.29 -2.48 5.61; H27 -1.87 -3.95 4.80; Si28 -3.22 -0.57 2.20; C29 -4.46 -1.80 2.96; H30 -4.22 -2.86 2.82; H31 -4.57 -1.57 4.03; H32 -5.45 -1.63 2.49; C33 -3.78 1.06 3.00; H34 -3.53 1.00 4.07; H35 -3.35 1.97 2.58; H36 -4.88 1.12 2.90; Cu(s) -0.89 0.89 0.36; Cu(s) -4.73 -1.31 0.00; Cu(s) -2.23 -1.31 0.05; Cu(s) -3.47 0.87 0.04"}, "run_times": ["a search for a fragment's poses with the learned potential PET-MAD (136 atoms): 1,195 s on 16 vCPUs (AMD EPYC).", "relaxations with a learned potential, and not DFT (136 atoms): 38 s on one shared H100.", "rev-vdW-DF2 relaxation of a slab, 5 runs (100 to 136 atoms): 52 to 753 s each on 16 vCPUs (AMD EPYC, Intel Xeon).", "rev-vdW-DF2 single point on a slab, with a search for lower electronic states, 2 runs (100 atoms): 39 to 812 s each on 16 vCPUs (AMD EPYC, Intel Xeon).", "r²SCAN+rVV10 single point on a slab, with a search for lower electronic states, 2 runs (100 to 136 atoms): 264 to 393 s each on 16 vCPUs (AMD EPYC).", "optB88-vdW single point on a slab, with a search for lower electronic states, 2 runs (100 to 136 atoms): 177 to 194 s each on 16 vCPUs (AMD EPYC, Intel Xeon).", "RPBE single point on a slab, with a search for lower electronic states, 2 runs (100 to 136 atoms): 99 to 118 s each on 16 vCPUs (AMD EPYC, Intel Xeon).", "a run of the DFT code that needed more memory (136 atoms): 640 s on 16 vCPUs (Intel Xeon).", "rev-vdW-DF2 single point on a slab, with a search for lower electronic states (136 atoms): 404 s on 32 vCPUs (AMD EPYC).", "rev-vdW-DF2 force constants of an adsorbate by finite differences in the DFT code, 6 runs (136 atoms): 1,139 to 4,515 s each on 16 vCPUs (AMD EPYC, Intel Xeon)."]}